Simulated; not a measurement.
{"formula": "YB2C2", "space_group": "I4/mcm", "property": "relaxed structure and formation energy", "method": {"name": "r²SCAN", "program": "dft", "known_error": "On alloys and other crystals with few anions or none in our tests, it missed measured formation enthalpies by 0.05 eV per atom and volumes by 1.5% on average. Its competing phases and elements may have used any of our builds. Put on one zero, their energies agreed within 0.13 meV per atom in nine of ten, but about one magnetic run in fifty ended in another state."}, "notes": ["A learned potential took the relaxation's first steps, and DFT finished it. No distortion of lower symmetry was looked for, except any that an order of spins or orbitals brings, so the crystal may be unstable against one.", "The hull is built from a list of measured and predicted phases of these elements, in the same method. Most of those were relaxed by a learned potential and then loosely by DFT, which in a few left the potential's cell as it was.", "In our tests the cohesive energies of 22 transition metals missed by 0.4 eV per atom on average, and a compound carries its elements' errors in proportion.", "The states at the Fermi level are averaged over about 0.1 eV.", "The formation energy is relative to hcp Y (ferromagnetic in r²SCAN, unlike the real metal; the moments lower that metal by about 40 meV per Y atom), α-rhombohedral B and graphite."], "structure": {"cell": {"a": 5.33, "c": 7.204}, "sites": [["Y", "4a", 0, 0, 0.25], ["B", "8h", 0.1366, 0.6366, 0], ["C", "8h", 0.3375, 0.8375, 0]], "relaxed_in": "r²SCAN", "before_relaxation": {"source": "a calculated one from the Alexandria database", "space_group": "I4/mcm", "cell": {"a": 5.348, "c": 7.231}, "sites": [["Y", "4a", 0, 0, 0.25], ["B", "8h", 0.1369, 0.6369, 0], ["C", "8h", 0.338, 0.838, 0]]}}, "values": {"formation_energy_eV_per_atom": -0.524, "energy_above_hull_meV_per_atom": 13, "cohesive_energy_eV_per_atom": 6.87, "band_gap_eV": 0.0, "states_at_fermi_level_per_eV_per_atom": 0.15, "unenhanced_sommerfeld_coefficient_mJ_per_K2_per_mol_of_atoms": 0.36, "density_g_per_cm3": 4.37, "volume_Å3_per_atom": 10.23, "magnetic_order": "none", "dimensions_of_bonding": 3, "is_polar": false, "nearest_neighbours_Å": {"B–C": 1.51, "Y–C": 2.69}, "neighbours": {"Y": "8 C at 2.69 Å and 8 B at 2.74 Å", "B": "3 C (1 at 1.51 and 2 at 1.60 Å), 1 B at 2.06 Å and 4 Y at 2.74 Å", "C": "3 B (1 at 1.51 and 2 at 1.60 Å) and 4 Y at 2.69 Å"}, "shortest_distances_of_other_pairs_Å": {"Y–Y": 3.6}, "lowest_mixture_of_other_formulas": [{"formula": "YB2C", "space_group": "P4_2/mbc", "share_of_atoms": 0.8, "formation_energy_eV_per_atom": -0.611, "structure_is_from": "the Materials Project"}, {"formula": "C", "share_of_atoms": 0.2}], "energy_above_that_mixture_meV_per_atom": -35}, "measured": ["Measured on YB2C2 (P4/mbm): Sommerfeld coefficient 0.63 mJ/(K² mol of atoms) (below 1.6 K, by heat capacity, on a textured polycrystal).", "Measured on YB2C2 (phase not stated): band gap 0 eV (a metal, no gap).", "Measured on YB2C2 (P4/mbm): band gap 0 eV (a metal, no gap)."], "notes_on_the_results": {"notes": ["Through its 8 C, Y shares faces with 2 Y, edges with 4 Y and 8 B, and corners with 8 Y and 8 B. Through its 3 C, B shares edges with 4 Y and 1 B, and corners with 4 Y and 4 B (B–C–B 140°).", "The crystal lies 13 meV per atom above another structure of this formula, one from the Materials Project in space group P4/mbm. That structure has a formation energy of −0.537 eV per atom and 10.2 Å³ per atom, and is listed with 10 atoms in its primitive cell. On its own mesh of k-points, that structure's gap is zero in r²SCAN. The Materials Project or the COD lists a sample in that space group.", "No moments survive from a start with parallel spins.", "Its electrons could fill whole bands, but these overlap the next by at least 1.75 eV."]}, "run_times": {"relaxation_and_ground_state": ["The learned potential PET-MAD, first guess at the structure, which DFT may not use (10 atoms): 8 s on 4 vCPUs (AMD EPYC).", "r²SCAN single point, 4 runs (10 atoms): from 5 s (7×7×7 k-mesh, light settings) to 8 s (7×7×7 k-mesh, spin-polarised, light settings) on 4 vCPUs (AMD EPYC), summing to 27 s.", "r²SCAN relaxation (10 atoms, 7×7×7 k-mesh, 7 steps): 11 s on 4 vCPUs (AMD EPYC).", "r²SCAN single point with band energies (10 atoms, 432 k-points, bands at 194 k-points): 6 s on 16 vCPUs (AMD EPYC).", "Together these used 4.7 vCPU-minutes."]}}